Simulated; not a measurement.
{"formula": "CsPbScF6", "space_group": "P312", "property": "Bader charges", "method": {"name": "r²SCAN, with Bader's analysis of the density", "program": "our DFT code", "known_error": "In our tests on over 100 crystals, our DFT code's and VASP's mean charges of an element differed by 0.01 e in the median, and by about 0.3 e at most, in perchlorates, where our DFT code's match a calculation with all the electrons."}, "notes": ["A Bader charge is not an oxidation state: in a salt it's usually smaller, and in an alloy it also counts how the atoms share the space.", "Our own script averages the atoms' charges, and gives any maximum of the density on a bond between two like atoms of a non-metal or metalloid to those atoms.", "The values leave out spin–orbit coupling.", "The remaining notes are on the crystal's structure and ground state.", "The gap of a halide in r²SCAN is typically 25 to 35% too narrow, by our tests.", "With spin–orbit coupling a gap in r²SCAN is usually too narrow, so it needn't be nearer the real one than the gap without."], "values": {"mean_charges_e": {"Cs": 0.95, "Pb": 1.61, "Sc": 2.24, "F": -0.8}, "mean_basin_volumes_Å3": {"Cs": 38.7, "Pb": 23.6, "Sc": 8.2, "F": 18.0}}, "structure": {"cell": {"a": 6.177, "c": 6.043}, "sites": [["Cs", "1a", 0, 0, 0], ["Pb", "1d", "1/3", "2/3", 0.5], ["Sc", "1f", "2/3", "1/3", 0.5], ["F", "6l", 0.4079, 0.0499, 0.3119]], "relaxed_in": "r²SCAN", "starting_structure": "a calculated one from the Alexandria database"}, "ground_state": {"method": "r²SCAN", "program": "our DFT code", "energy_above_hull_meV_per_atom": 63, "magnetic_order": "none"}, "notes_on_the_results": {"notes": ["The basins leave out 11% of the cell, where the density is under 0.001 electrons per bohr³."]}, "run_times": {"this_property": ["Our DFT code, r²SCAN single point with Bader charges (9 atoms, 6×6×6 k-mesh): 22 s on 4 vCPUs (Intel Xeon)."]}}